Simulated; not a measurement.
{"formula": "Cu6ScO8Cl", "space_group": "Fm-3m", "property": "orbital make-up of the electronic states", "method": {"name": "r²SCAN, with Löwdin's projections of the states", "program": "our DFT code", "known_error": "In our tests on 61 crystals, our DFT code and VASP agreed within 0.05 eV on a centre and 1 point on a share nine times in ten, but another choice of orbitals often changes a share by 10 to 60% of itself, and typically moves a centre by 0.1 eV, or by 0.3 for an early metal's d and 0.7 for a metal's p."}, "notes": ["Our DFT code projects the states on free atoms' orbitals, made orthogonal by Löwdin's method, and our own script averages over energy, so counts and shares are approximate.", "A shell's centre is the mean energy of the middle 80% of its filled states, over all its element's atoms, and its marks are the means around their 10% and 90% points. Its count includes its share of the bonds, so a formally empty shell has one too.", "What a shell has below the lowest energy that is counted, as in the 2s bands of N, O and F, is left out, so its count can be short.", "Energies are from the Fermi level, and states are counted down to −12 eV. A shell may have gaps between its marks, so its centre is a mean and needn't be a level. Weight in a distant band can pull a mark far out, and the centre too.", "Densities of states are of both spins, and are converged to about 5%, except beside narrow peaks and in dips. Those at the Fermi level are averaged over about 0.1 eV, so beside a steep edge they take in its tail.", "The rest of the states lies in shells that aren't named, such as most elements' outer s, or in no orbital, as between the atoms. Most metals' empty p shells aren't projected on, so their neighbours' counts and shares take in part of that weight.", "The d shell of Sc is wide enough to take in part of the neighbours' states, so its weight in the filled states and at the Fermi level can be too high.", "The remaining notes are on the crystal's structure and ground state.", "Without a U, r²SCAN can turn an insulating oxide or halide with moments into a metal.", "r²SCAN can give a metal moments that are too large, or that the real one lacks, and can choose the wrong order."], "caution": "The crystal's structure or ground state is in some doubt; see the notes after the results.", "values": {"filled_shells": {"Cu 3d": {"electrons_per_atom": 9.2, "centre_eV": -3.06, "lower_mark_eV": -5.8, "upper_mark_eV": -1.6}, "Sc 3d": {"electrons_per_atom": 1.1, "centre_eV": -4.26, "lower_mark_eV": -6.8, "upper_mark_eV": -1.7}, "Cl 3p": {"electrons_per_atom": 5.7, "centre_eV": -2.57, "lower_mark_eV": -3.9, "upper_mark_eV": -1.3}, "O 2p": {"electrons_per_atom": 5.0, "centre_eV": -4.34, "lower_mark_eV": -6.7, "upper_mark_eV": -1.5}}, "states_at_the_fermi_level_per_eV_per_atom": 0.12, "mean_states_per_eV_per_atom_in_ranges_from_the_fermi_level": {"−1.5 to 0 eV": 0.36, "−0.3 to 0 eV": 0.23, "0 to 0.3 eV": 0.15, "0 to 1.5 eV": 0.25}, "shares_at_the_fermi_level_percent": {"O 2p": 52, "Cu 3d": 42, "Cl 3p": 1, "Sc 3d": 1, "the rest": 5}, "states_at_the_fermi_level_per_eV_per_atom_of_its_element": {"Cu 3d": 0.13, "Sc 3d": 0.012, "Cl 3p": 0.013, "O 2p": 0.12}}, "structure": {"cell": {"a": 9.05}, "sites": [["Cu", "24d", 0, 0.25, 0.25], ["Sc", "4a", 0, 0, 0], ["Cl", "4b", 0.5, 0.5, 0.5], ["O", "32f", 0.141, 0.141, 0.141]], "relaxed_in": "r²SCAN", "starting_structure": "a calculated one, made by putting other elements into a structure from the Materials Project or the Crystallography Open Database and relaxing it with the learned potential PET-OMat"}, "ground_state": {"method": "r²SCAN", "program": "our DFT code", "energy_above_hull_meV_per_atom": 0, "magnetic_order": "ferrimagnetic"}, "notes_on_the_results": {"notes": ["Within 1.5 eV of the Fermi level the density of states, per eV and atom and averaged over about 0.1 eV, is highest (1.48) at the lower end of that range. Within 1.5 eV of the Fermi level it is lowest (0.034) at −1.00 eV.", "The remaining notes are on the crystal's structure and ground state.", "In its magnetic order, a distortion strains the crystal by up to 0.4% and shifts atoms by up to 0.03 Å, which is averaged out in the structure that is given."]}, "run_times": {"this_property": ["Our DFT code, r²SCAN single point with density of states (16 atoms, 7×7×7 k-mesh, 13×13×13 k-mesh for the density of states, spin-polarised): 66 s on 16 vCPUs (AMD EPYC)."]}}